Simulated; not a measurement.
{"formula": "MgCrVS4", "space_group": "Imma", "property": "Bader charges", "method": {"name": "r²SCAN, with Bader's analysis of the density", "program": "our DFT code", "known_error": "In our tests on over 100 crystals, our DFT code's and VASP's mean charges of an element differed by 0.01 e in the median, and by about 0.3 e at most, in perchlorates, where our DFT code's match a calculation with all the electrons."}, "notes": ["A Bader charge is not an oxidation state: in a salt it's usually smaller, and in an alloy it also counts how the atoms share the space.", "Our own script averages the atoms' charges, and gives any maximum of the density on a bond between two like atoms of a non-metal or metalloid to those atoms.", "The remaining notes are on the crystal's structure and ground state.", "r²SCAN can choose the wrong magnetic order, or give one to a crystal that really has none."], "caution": "The crystal's structure or ground state is in some doubt; see the notes after the results.", "structure": {"cell": {"a": 7.116, "b": 7.211, "c": 10.395}, "sites": [["Mg", "4e", 0, 0.25, 0.6254], ["Cr", "4a", 0, 0, 0], ["V", "4c", 0.25, 0.25, 0.25], ["S", "8h", 0, 0.0186, 0.2335], ["S", "8i", 0.2272, 0.25, 0.0131]], "relaxed_in": "r²SCAN", "starting_structure": "a calculated one from the Alexandria database"}, "values": {"mean_charges_e": {"Mg": 1.67, "Cr": 1.43, "V": 1.57, "S": -1.17}, "mean_basin_volumes_Å3": {"Mg": 6.4, "Cr": 9.8, "V": 9.9, "S": 26.8}}, "ground_state": {"method": "r²SCAN", "program": "our DFT code", "energy_above_hull_meV_per_atom": 31, "magnetic_order": "ferromagnetic"}, "notes_on_the_results": {"notes": ["The remaining notes are on the crystal's structure and ground state.", "The crystal's relaxation began in space group Imm2 with 14 atoms in the primitive cell, and ended within 0.03 Å of the higher symmetry of space group Imma.", "A distortion to a lower symmetry strains the crystal by up to 0.5%, which is averaged out in the structure that is given.", "Calculated moments can open a gap as narrow as this crystal's in one that is really a metal, as r²SCAN's do in TaSe₂, though a real gap may also be wider."]}, "run_times": {"this_property": ["Our DFT code, r²SCAN single point with Bader charges (28 atoms, 192 k-points, spin-polarised): 6.9 min on 16 vCPUs (AMD EPYC)."]}}